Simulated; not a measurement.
{"formula": "AgPd(IO3)3", "space_group": "P-1", "property": "relaxed structure and ground state", "method": {"name": "r²SCAN+rVV10", "program": "dft", "spin_orbit_shift_from": {"band gap": "r²SCAN+rVV10+SOC", "formation energy": "r²SCAN+rVV10+SOC"}, "in_general": "The crystal is relaxed with density functional theory in a plane-wave PAW code, using r²SCAN+rVV10, with spin. That is r²SCAN, a meta-GGA functional, with the nonlocal rVV10 term for dispersion forces. DFT starts from a learned potential's guess (PET-MAD or PET-OMat) where that lies near the starting structure, and from the starting structure too where the guess goes far. A few collinear magnetic orders are tried wherever a moment survives, and the relaxation keeps the starting symmetry unless such an order lowers it. All this is at 0 K, for perfectly ordered crystals, without zero-point energy, spin–orbit coupling or a Hubbard U."}, "structure": {"cell": {"a": 7.157, "b": 7.958, "c": 8.523, "alpha": 63.34, "beta": 76.09, "gamma": 82.31}, "sites": [["Ag", "2i", 0.3037, 0.1664, 0.1635], ["Pd", "1a", 0, 0, 0], ["Pd", "1b", 0, 0, 0.5], ["I", "2i", 0.2466, 0.6384, 0.7721], ["I", "2i", 0.2841, 0.2085, 0.5979], ["I", "2i", 0.3059, 0.7066, 0.2152], ["O", "2i", 0.0838, 0.2279, 0.7748], ["O", "2i", 0.0952, 0.8634, 0.7313], ["O", "2i", 0.1257, 0.2362, 0.4434], ["O", "2i", 0.2065, 0.5569, 0.0107], ["O", "2i", 0.2814, 0.9275, 0.0097], ["O", "2i", 0.3255, 0.4538, 0.507], ["O", "2i", 0.336, 0.8308, 0.342], ["O", "2i", 0.4398, 0.3362, 0.8639], ["O", "2i", 0.4755, 0.7571, 0.6916]], "relaxed_in": "r²SCAN+rVV10", "starting_structure": "a measured one from the Crystallography Open Database", "before_relaxation": {"space_group": "P-1", "cell": {"a": 7.315, "b": 7.991, "c": 8.575, "alpha": 63.75, "beta": 76.59, "gamma": 82.27}, "sites": [["Ag", "2i", 0.3167, 0.1786, 0.1575], ["Pd", "1a", 0, 0, 0], ["Pd", "1b", 0, 0, 0.5], ["I", "2i", 0.2465, 0.644, 0.768], ["I", "2i", 0.2798, 0.2091, 0.603], ["I", "2i", 0.3058, 0.7156, 0.2144], ["O", "2i", 0.0791, 0.2238, 0.7721], ["O", "2i", 0.0894, 0.8586, 0.731], ["O", "2i", 0.1405, 0.2263, 0.4422], ["O", "2i", 0.2136, 0.5601, 0.0035], ["O", "2i", 0.2738, 0.9311, 0.0134], ["O", "2i", 0.3214, 0.4513, 0.5092], ["O", "2i", 0.325, 0.8335, 0.3455], ["O", "2i", 0.4461, 0.3266, 0.8576], ["O", "2i", 0.4625, 0.7641, 0.6871]]}}, "values": {"volume_Å3_per_atom": 15.03, "density_g_per_cm3": 5.83, "formation_energy_eV_per_atom": -0.354, "cohesive_energy_eV_per_atom": 3.04, "band_gap_eV": 1.82, "least_direct_gap_eV": 1.9, "formation_energy_with_spin_orbit_eV_per_atom": -0.341, "band_gap_with_spin_orbit_eV": 1.77, "magnetic_order": "none"}, "measured": ["Measured at 173 K: a = 7.315 Å, b = 7.991 Å, c = 8.575 Å, α = 63.75°, β = 76.59° and γ = 82.27° (Sun et al., Inorganic Chemistry, 2010; COD 4316839). The relaxed volume is 3.7% smaller. In the measured cell, the relaxed fractional coordinates put every atom within 0.13 Å of its measured place."], "notes_on_the_results": {"notes": ["Relaxed AgPd(IO₃)₃: space group P-1, 28 atoms in the primitive cell, 15.03 Å³ per atom, 5.83 g/cm³", "Neighbours: Ag has 7 O at 2.31 to 2.84 Å and 1 Pd at 3.01 Å [1 more O at 3.14 Å]. Pd1 has 6 O (2 at 1.99, 2 at 2.03 and 2 at 2.86 Å) [PdO₄ square]. Pd2 has 4 O (2 at 2.00 and 2 at 2.01 Å) and 2 Ag at 3.01 Å [PdO₄ square]. I1 and I3 have 4 O (3 at 1.80 to 1.90 and 1 at 2.42 to 2.50 Å) [IO₃ trigonal pyramid]. I2 has 3 O (1 at 1.79 and 2 at 1.86 Å) [IO₃ trigonal pyramid]. O1 has 1 I at 1.86 Å and 1 Pd at 1.99 Å (I–O–Pd 120°). O2 has 1 I at 1.90 Å, 2 Pd at 2.01 and 2.86 Å and 1 Ag at 2.79 Å. O3 and O5 have 1 I at 1.86 to 1.87 Å, 1 Pd at 2.00 to 2.03 Å (I–O–Pd 111 to 114°) and 1 Ag at 2.68 to 2.79 Å. O4 has 1 I at 1.80 Å and 1 Ag at 2.84 Å (I–O–Ag 108°). O6 has 2 I at 1.79 and 2.42 Å (131° apart). O7 and O9 have 1 I at 1.82 to 1.83 Å and 1 Ag at 2.42 to 2.50 Å (I–O–Ag 110 to 135°). O8 has 2 I at 1.83 and 2.50 Å and 1 Ag at 2.31 Å.", "The strongest bonds, judged by their lengths, form a three-dimensional network, which would be layers without the I–O bonds of 2.42 Å or more.", "Formation energy: −0.354 eV per atom, from fcc Ag (space group Fm-3m), fcc Pd (space group Fm-3m, ferromagnetic in r²SCAN+rVV10, unlike the real metal; the moments lower it by about 10 meV per atom), solid I₂ (space group Cmce) and O₂ molecules.", "Magnetism: no moments survive from a start with parallel spins.", "Band gap (r²SCAN+rVV10): 1.82 eV, indirect, from the zone-boundary point k = (0, 0.5, 0) to the zone-boundary point k = (0.5, 0, 0). The least direct gap is 1.90 eV, at the zone-boundary point k = (0.5, 0, 0.5). Here k is in the reciprocal axes of the conventional cell.", "Band gap in r²SCAN+rVV10, with spin–orbit coupling: 1.77 eV, against 1.82 eV without it. With it the least direct gap is 1.84 eV.", "In r²SCAN+rVV10 the coupling raises the formation energy by 0.013 eV per atom, to −0.341."]}, "run_times": {"this_calculation": ["The learned potential PET-MAD, first guess at the structure, which DFT may not use (28 atoms): 18 s on 4 vCPUs (Intel Xeon).", "r²SCAN+rVV10 single point, 3 runs (28 atoms): from 8 s (18 k-points) to 29 s (96 k-points) on 16 vCPUs, summing to 48 s.", "r²SCAN+rVV10 relaxation (28 atoms, 3×3×3 k-mesh, 9 steps): 18 s on 16 vCPUs (AMD EPYC).", "r²SCAN+rVV10 single point with band energies, 3 runs (28 atoms, 36 k-points): from 10 s (bands at 15 k-points) to 42 s (bands at 52 k-points) on 16 vCPUs, summing to 72 s.", "r²SCAN+rVV10+SOC single point with band energies (28 atoms, 18 k-points, bands at 13 k-points): 41 s on 16 vCPUs (AMD EPYC).", "Together these used 49 vCPU-minutes."]}}